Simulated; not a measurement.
{"series": "Ions by the loss of a monomer from the dimer of AlMe2X, in the gas", "what_changes": "the ligand X", "about": "These values are gathered from the members' own records, and the series may have further members that aren't given here. A pair of members is compared in the methods that have both. The methods disagree on it if two put it in opposite orders, each by more than any stated margin, and it's otherwise too close to tell if one is within that margin. Signs are counted likewise. A percentage is null where the mean size is within the margin. Agreement between methods doesn't show that they're right.", "quantities": [{"quantity": "the threshold at 0 K of dissociative ionisation, in eV", "methods_and_checks": ["A threshold is the least energy that an electron has to bring for the parts at rest, with no barrier or resonance calculated, and a negative one means that the step gives out energy. Single points in PySCF, in a triple-zeta basis with diffuse functions (quadruple zeta for CCSD(T)), on ωB97X-D3(BJ) structures, with a shared spin–orbit shift and, unless the value is vertical, zero-point energy. A member may never have been made. Each ion has the lowest form that any start reached. Other isomers weren't searched for, and may lie lower. The check that follows covers only the members that are marked as within it. On 16 measured thresholds of dissociative ionisation (of halomethanes, three hydrides and three carbonyls), ωB97M-V is off by a mean of 0.25 eV (2.1%), which passes the limit of 3% that was set beforehand, as do its trends."], "members": [{"member": "e⁻ + Al2Me6 → AlMe3⁺ + AlMe3 + 2 e⁻ (X = Me)", "ωB97M-V": 9.75, "PBE0-D3(BJ)": 9.7, "r²SCAN-D4": 9.63, "B2GP-PLYP-D3(BJ)": 9.68, "CCSD(T)": 9.81}, {"member": "e⁻ + [AlMe2Cl]2 → AlMe2Cl⁺ + AlMe2Cl + 2 e⁻ (X = Cl)", "ωB97M-V": 10.82, "PBE0-D3(BJ)": 10.7, "r²SCAN-D4": 10.57, "B2GP-PLYP-D3(BJ)": 10.78, "CCSD(T)": 10.87}, {"member": "e⁻ + [AlMe2(OiPr)]2 → AlMe2(OiPr)⁺ + AlMe2(OiPr) + 2 e⁻ (X = OiPr, isopropoxo)", "ωB97M-V": 11.56, "PBE0-D3(BJ)": 11.36, "r²SCAN-D4": 11.24, "B2GP-PLYP-D3(BJ)": 11.53}], "agreement": {"margin": 0.05, "all methods": {"on_each_member's_sign": {"agree": 3, "disagree": 0}, "on_each_pair's_order": {"agree": 3, "disagree": 0}}, "PBE0-D3(BJ) against ωB97M-V": {"on_each_member's_sign": {"agree": 3, "disagree": 0}, "on_each_pair's_order": {"agree": 3, "disagree": 0}, "mean_difference": -0.123, "mean_absolute_difference_as_percent_of_the_mean_size": 1.2, "mean_absolute_difference_in_changes_between_members_as_percent_of_their_mean_size": 8.3}, "r²SCAN-D4 against ωB97M-V": {"on_each_member's_sign": {"agree": 3, "disagree": 0}, "on_each_pair's_order": {"agree": 3, "disagree": 0}, "mean_difference": -0.23, "mean_absolute_difference_as_percent_of_the_mean_size": 2.1, "mean_absolute_difference_in_changes_between_members_as_percent_of_their_mean_size": 11.0}, "B2GP-PLYP-D3(BJ) against ωB97M-V": {"on_each_member's_sign": {"agree": 3, "disagree": 0}, "on_each_pair's_order": {"agree": 3, "disagree": 0}, "mean_difference": -0.0467, "mean_absolute_difference_as_percent_of_the_mean_size": 0.4, "mean_absolute_difference_in_changes_between_members_as_percent_of_their_mean_size": 2.2}, "CCSD(T) against ωB97M-V": {"on_each_member's_sign": {"agree": 2, "disagree": 0}, "on_each_pair's_order": {"agree": 1, "disagree": 0}, "mean_difference": 0.055, "mean_absolute_difference_as_percent_of_the_mean_size": 0.5, "mean_absolute_difference_in_changes_between_members_as_percent_of_their_mean_size": 0.9}}}, {"quantity": "the threshold at 0 K of dissociative attachment, with the electron on what remains, in eV", "methods_and_checks": ["A threshold is the least energy that an electron has to bring for the parts at rest, with no barrier or resonance calculated, and a negative one means that the step gives out energy. Single points in PySCF, in a triple-zeta basis with diffuse functions (quadruple zeta for CCSD(T)), on ωB97X-D3(BJ) structures, with a shared spin–orbit shift and, unless the value is vertical, zero-point energy. A member may never have been made. Each ion has the lowest form that any start reached. Other isomers weren't searched for, and may lie lower. Thresholds of attachment aren't checked against measurements."], "members": [{"member": "e⁻ + Al2Me6 → AlMe3⁻ + AlMe3 (X = Me)", "ωB97M-V": 1.04, "PBE0-D3(BJ)": 0.95, "r²SCAN-D4": 0.91, "B2GP-PLYP-D3(BJ)": 0.95, "CCSD(T)": 0.87}, {"member": "e⁻ + [AlMe2Cl]2 → AlMe2Cl⁻ + AlMe2Cl (X = Cl)", "ωB97M-V": 1.1, "PBE0-D3(BJ)": 0.95, "r²SCAN-D4": 0.88, "B2GP-PLYP-D3(BJ)": 1.05, "CCSD(T)": 0.95}, {"member": "e⁻ + [AlMe2(OiPr)]2 → AlMe2(OiPr)⁻ + AlMe2(OiPr) (X = OiPr, isopropoxo)", "ωB97M-V": 2.79, "PBE0-D3(BJ)": 2.57, "r²SCAN-D4": 2.52, "B2GP-PLYP-D3(BJ)": 2.76}], "agreement": {"margin": 0.05, "all methods": {"on_each_member's_sign": {"agree": 3, "disagree": 0}, "on_each_pair's_order": {"agree": 2, "disagree": 0, "too_close_to_tell": 1}}, "PBE0-D3(BJ) against ωB97M-V": {"on_each_member's_sign": {"agree": 3, "disagree": 0}, "on_each_pair's_order": {"agree": 2, "disagree": 0, "too_close_to_tell": 1}, "mean_difference": -0.153, "mean_absolute_difference_as_percent_of_the_mean_size": 9.3, "mean_absolute_difference_in_changes_between_members_as_percent_of_their_mean_size": 7.4}, "r²SCAN-D4 against ωB97M-V": {"on_each_member's_sign": {"agree": 3, "disagree": 0}, "on_each_pair's_order": {"agree": 2, "disagree": 0, "too_close_to_tell": 1}, "mean_difference": -0.207, "mean_absolute_difference_as_percent_of_the_mean_size": 12.6, "mean_absolute_difference_in_changes_between_members_as_percent_of_their_mean_size": 8.0}, "B2GP-PLYP-D3(BJ) against ωB97M-V": {"on_each_member's_sign": {"agree": 3, "disagree": 0}, "on_each_pair's_order": {"agree": 3, "disagree": 0}, "mean_difference": -0.0567, "mean_absolute_difference_as_percent_of_the_mean_size": 3.4, "mean_absolute_difference_in_changes_between_members_as_percent_of_their_mean_size": 3.4}, "CCSD(T) against ωB97M-V": {"on_each_member's_sign": {"agree": 2, "disagree": 0}, "on_each_pair's_order": {"agree": 1, "disagree": 0}, "mean_difference": -0.16, "mean_absolute_difference_as_percent_of_the_mean_size": 15.0, "mean_absolute_difference_in_changes_between_members_as_percent_of_their_mean_size": 33.3}}}]}